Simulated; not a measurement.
{"formula": "Li2WSi2O7", "space_group": "P-1", "property": "refractive index and optical absorption", "method": {"name": "r²SCAN+U by independent particles, moved to HSE06's gap, without excitons, local fields, phonons or spin–orbit coupling", "program": "dft", "known_error": "We have no test on magnets, and in our tests on 54 other crystals with direct gaps over 1.2 eV, it missed the refractive index measured below the gap by 3% on average."}, "notes": ["In a magnet one shift for all transitions is crude, and those within an ion's own shell, which colour many such crystals, are missing. If p, d or f levels of W form a band edge, spin–orbit coupling mixes them, which can brighten a weak or forbidden transition, though not one that parity forbids, and can shrink the spread between polarisations.", "Spin–orbit coupling, which is left out, may change the gap and this spectrum.", "The onsets share the error of HSE06's gap. In our one test on a magnet of a 4d or 5d metal HSE06's gap was about 2 eV wider than the measured one, and in 44 magnetic insulators of 3d metals it missed by 0.7 eV on average.", "Coordinates of k are in the reciprocal axes of the conventional cell.", "The remaining notes are on the crystal's structure and ground state.", "The gap in r²SCAN+U may be too narrow, but a U on Mo or W can also open a gap in a crystal that is really a metal.", "The magnetic orders were compared without spin–orbit coupling, which is strong on W, and can change which is lowest.", "r²SCAN+U can choose the wrong magnetic order, or give one to a crystal that really has none."], "caution": "Some of these results are doubtful; see the notes after them.", "values": {"refractive_index_at_long_wavelengths": 1.8, "electronic_permittivity": 3.25, "refractive_index_at_589_nm": 1.83, "refractive_index_at_589_nm_by_polarisation": {"at 23° from b": 1.78, "at 55° from c": 1.85, "at 41° from a": 1.86}, "birefringence_at_long_wavelengths": 0.07, "birefringence_at_589_nm": 0.079, "abbe_number": null, "onset_of_direct_absorption_at_1_per_μm_eV": 3.54, "onset_above_band_gap_eV": 1.63, "onset_of_direct_absorption_at_10_per_μm_eV": 4.69, "direct_absorption_at_589_nm_per_μm": 0.26, "efficiency_of_an_ideal_solar_cell_0.5_μm_thick_by_direct_absorption_percent": 3.9}, "structure": {"cell": {"a": 5.314, "b": 6.143, "c": 8.604, "alpha": 71.02, "beta": 87.1, "gamma": 85.08}, "sites": [["Li", "2i", 0.1965, 0.0555, 0.3527], ["Li", "2i", 0.2761, 0.199, 0.9689], ["W", "2i", 0.2574, 0.5758, 0.2218], ["Si", "2i", 0.1988, 0.733, 0.8427], ["Si", "2i", 0.2926, 0.2016, 0.6291], ["O", "2i", 0.0859, 0.2965, 0.7389], ["O", "2i", 0.0985, 0.32, 0.1425], ["O", "2i", 0.2177, 0.934, 0.6593], ["O", "2i", 0.2647, 0.8298, 0.9918], ["O", "2i", 0.2606, 0.3182, 0.4337], ["O", "2i", 0.3984, 0.5237, 0.8405], ["O", "2i", 0.4226, 0.813, 0.3089]], "relaxed_in": "r²SCAN+U (U = 3 eV on W)", "starting_structure": "a calculated one from the Alexandria database"}, "ground_state": {"method": "r²SCAN+U", "program": "dft", "energy_above_hull_meV_per_atom": 65, "magnetic_order": "antiferromagnetic"}, "notes_on_the_results": {"notes": ["Every transition is moved down by 0.13 eV, which makes the least direct gap 2.00 eV, as in HSE06. The band gap in HSE06 is 1.91 eV, and without phonons nothing is absorbed between the two.", "The transition across r²SCAN+U's least direct gap, at a point near k = (0.5, 0.45, 0.25), is forbidden or nearly so: its Kane energy 2|p|²/m is under 0.01 eV. No transition at that point up to 3.0 eV higher has a mean Kane energy of 1 eV.", "Direct absorption that is under 1 per μm, but can still matter in a thick piece, begins at the least direct gap of 2.00 eV.", "Some polarisation reaches 1 per μm at 2.01 eV, but from 2.07 to 2.56 eV none does, and only at 3.58 eV do they all. The first polarisation lies at 44° from a and the last at 6° from b, 57° apart. In between, the strongest absorption falls back to 0.00 per μm, at 2.81 eV.", "Up to 9 eV, the mean ε₂, smoothed by 0.1 eV, has a peak of 1.9 at 6.3 eV.", "Light of 589 nm lies above the direct gap, so the index there is the real part of a complex one, which we haven't tested and which can change fast with the wavelength. The mean index rises by 0.0263 from 656 to 486 nm, for an Abbe number of 31.7, which doesn't count, since the crystal absorbs at or near those wavelengths.", "Sunlight (AM1.5G) offers 16.8 mA/cm² above the band gap of 1.91 eV, of which a film 500 nm thick on a mirror, with no reflection at its front, absorbs 2.7 by direct transitions. With only the radiative loss of a perfect absorber with that gap, a film's efficiency would be 3.9%.", "A weaker band lies below the main absorption, and the onset at 1 per μm may be either's.", "HSE06 can hold up moments and open a false gap in a compound of a 4d or 5d metal that is really a metal, as many ruthenates and molybdates are.", "The remaining notes are on the crystal's structure and ground state.", "The lowest calculated mixture of competing phases rests on the fitted energy of W, with which that metal's compounds are usually off by 0.1 eV for each of its atoms, and seldom by over 0.3. Alloys and other metal-rich compounds of W are left out in r²SCAN+U, and one of them might lower the mixture."]}, "run_times": {"this_property": ["HSE06 single point with band energies, 2 runs (24 atoms, 24 k-points, bands at 5 k-points, spin-polarised): 80 s to 1.8 min each on 16 vCPUs (Intel Xeon).", "PBEsol+U single point, 2 runs (24 atoms, 12 k-points, spin-polarised): 16 to 18 s each on 4 vCPUs (Intel Xeon).", "PBEsol+U search for the lowest filling of the orbitals (24 atoms, 12 k-points, spin-polarised, light settings): 87 s on 4 vCPUs (Intel Xeon).", "r²SCAN+U single point with independent-particle optics (24 atoms, 168 k-points, 142 bands, k·p interpolation between the k-points, spin-polarised): 3.4 min on 16 vCPUs (Intel Xeon).", "r²SCAN+U single point with independent-particle optics (24 atoms, 168 k-points, 1 k-point for the optics, 43 empty bands, spin-polarised): 2.6 min on 16 vCPUs (Intel Xeon).", "Together these used 2.6 vCPU-hours."]}}